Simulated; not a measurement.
{"formula": "BaFeSi4O10", "space_group": "P4/ncc", "property": "the elastic constants, and the bulk, shear and Young's moduli", "method": {"name": "small strains, starting from the crystal as relaxed in r²SCAN+U (U = 2.5 eV on Fe)", "program": "our DFT code", "run_in": "r²SCAN+U", "as_run": ["Our DFT code strained the relaxed crystal, in r²SCAN+U."], "by_quantity": ["bulk modulus: r²SCAN+U, Hill's mean"], "in_general": "The cell is strained slightly along each independent direction, its atoms are relaxed, and the elastic constants are read from the stresses, in the ground state's own method and magnetic order. The moduli are Hill's means for a dense polycrystal at 0 K. They say how a perfect crystal gives at first, and nothing of when it yields or breaks. Our DFT code, VASP or ABINIT gives the forces and stresses, and our own scripts fit the constants to them. Outside our DFT code they also relax the atoms, and they correct VASP's stress for its cutoff."}, "notes": ["Our DFT code strained the relaxed crystal, in r²SCAN+U."], "values": {"bulk_modulus_in_GPa": 89, "shear_modulus_in_GPa": 29, "Young's_modulus_in_GPa": 77}, "structure": {"origin_choice": 2, "cell": {"a": 7.553, "c": 16.181}, "sites": [["Ba", "4b", 0.75, 0.25, 0], ["Fe", "4c", 0.25, 0.25, 0.0926], ["Si", "16g", 0.0174, 0.0666, 0.3456], ["O", "8f", 0.529, 0.471, 0.25], ["O", "16g", 0.0035, 0.2204, 0.863], ["O", "16g", 0.0236, 0.1134, 0.0902]], "relaxed_in": "r²SCAN+U (U = 2.5 eV on Fe)", "starting_structure": "a measured one from the Crystallography Open Database"}, "notes_on_the_results": {"notes": ["Elastic constants in GPa (atoms relaxed under strains of about 1%, x along a and y in the plane of a and b): C₁₁ = 166, C₁₂ = 97.4, C₁₃ = 59.5, C₃₃ = 93.6, C₄₄ = 18.7, C₆₆ = 47.1.", "A polycrystal, by Hill's mean: bulk modulus 89.0 GPa, shear modulus 28.6 GPa, Young's modulus 77.4 GPa, Poisson's ratio 0.36."]}, "run_times": {"this_calculation": ["Our DFT code, r²SCAN+U relaxation in a fixed cell for the elastic constants, 5 runs (64 atoms, 32 k-points, spin-polarised): from 52 s (4 steps) to 2.7 min (7 steps) on 16 vCPUs (AMD EPYC), summing to 9.7 min."]}}